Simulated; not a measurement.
{"formula": "Cu(C3H4O3N)2·2H2O", "space_group": "P-1", "property": "effective masses", "method": {"name": "r²SCAN+rVV10 without spin–orbit coupling or phonons, as the bare bands' conductivity masses, averaged over each edge's carriers at 300 K", "program": "The DFT code and BoltzTraP2 26.3.1"}, "notes": ["A carrier's mass is the harmonic mean over directions.", "The distance to the next band is the least at one k-point, among the states within 0.1 eV of the edge.", "A density-of-states mass is that of one band with both spins which would hold as many carriers.", "The moments are held in their order, which a real crystal may have lost at 300 K. Another order, even of nearly the same energy, can halve or double a heavy mass.", "Values are capped at 50 mₑ. A heavier mass is only rough, and the interpolation's noise can make it far too light.", "Coordinates of k are in the reciprocal axes of the conventional cell.", "The remaining notes are on the crystal's structure and ground state.", "Another structure of this formula may hold other molecules, as an isomer does, and then isn't a form of the same compound.", "r²SCAN binds monovalent Cu in oxides too weakly against divalent Cu and the metal, by about 0.1 eV for each Cu atom in our test against measurement. So it makes Cu₂O unstable against CuO and Cu, though the real one is stable.", "Without a U, the gap in r²SCAN+rVV10 of a compound with moments on an open d shell can be several times too narrow.", "r²SCAN+rVV10 can choose the wrong magnetic order, or give one to a crystal that really has none."], "caution": "Some of these results are doubtful; see the notes after them.", "structure": {"cell": {"a": 4.744, "b": 6.314, "c": 8.708, "alpha": 86.96, "beta": 89.33, "gamma": 72.67}, "sites": [["N", "2i", 0.1855, 0.9449, 0.7872], ["H", "2i", -0.0036, 0.7797, 0.483], ["H", "2i", 0.2661, 0.5476, 0.559], ["H", "2i", 0.3483, 0.6058, 0.163], ["H", "2i", 0.3612, 0.7969, 0.5117], ["H", "2i", 0.4327, 0.1394, 0.7779], ["H", "2i", 0.4266, 0.3127, 0.955], ["Cu", "1a", 0, 0, 0], ["C", "2i", 0.0898, 0.3054, 0.1926], ["C", "2i", 0.1068, 0.7983, 0.7153], ["C", "2i", 0.191, 0.7285, 0.5579], ["O", "2i", 0.1503, 0.2405, 0.0552], ["O", "2i", 0.1815, 0.4459, 0.2517], ["O", "2i", 0.3596, 0.0457, 0.7061], ["O", "2i", 0.4157, 0.7324, 0.1211]], "relaxed_in": "r²SCAN+rVV10", "starting_structure": "a measured one from the Crystallography Open Database"}, "values": {"electron_mass_mₑ": 25, "electron_masses_by_direction_mₑ": {"at 16° from [1−1−1]": 13, "at 17° from [110]": 28, "at 24° from [1−10]": "over 50"}, "electron_density_of_states_mass_mₑ": 13, "effective_density_of_conduction_states_at_300_K_per_cm3": 1.1e+21, "conduction_bottom_at": "near k = (0.04, 0.13, 0.17)", "distance_to_the_next_conduction_band_of_its_spin_eV": 1.09, "distance_to_the_conduction_bottom_of_the_other_spin_eV": 1.14, "hole_mass_mₑ": 21, "hole_masses_by_direction_mₑ": {"at 4° from a": 8.8, "at 9° from the normal to the ac plane": 48, "at 5° from the normal to the ab plane": "over 50"}, "hole_density_of_states_mass_mₑ": 9.0, "effective_density_of_valence_states_at_300_K_per_cm3": 6.8e+20, "valence_top_at": "Γ", "distance_to_the_next_valence_band_of_its_spin_eV": 0.66, "distance_to_the_valence_top_of_the_other_spin_eV": 0.22}, "ground_state": {"method": "r²SCAN+rVV10", "program": "dft", "energy_above_hull_meV_per_atom": 250, "magnetic_order": "ferromagnetic", "kind_of_order_is_decided_in_this_method": false}, "notes_on_the_results": {"notes": ["Electrons, whose edge lies at a point near k = (0.04, 0.13, 0.17): 13.2 mₑ at 16° from [1−1−1], 28.3 at 17° from [110] and 130 at 24° from [1−10], with a harmonic mean of 25.3. Their density-of-states mass, that of one band with both spins which would hold as many carriers as all their valleys do, is 12.5 mₑ. At the edge's own wavevector, the next band of its spin lies 1.47 eV higher. Among the states within 0.1 eV of the edge, that vertical distance falls to about 1.09 eV. The other spin's edge lies about 1.14 eV higher.", "The valence band comes within 0.02 eV of its top at a point near k = (0.04, 0.13, 0.17) too.", "Holes, whose edge lies at Γ: 8.76 mₑ at 4° from a, 47.6 at 9° from the normal to the ac plane and 140 at 5° from the normal to the ab plane, with a harmonic mean of 21.1. Their band comes within 0.02 eV of that edge at a point near k = (0.04, 0.13, 0.17), where the gap counts as direct. Their density-of-states mass, that of one band with both spins which would hold as many carriers as all their valleys do, is 9.04 mₑ. At the edge's own wavevector, the next band of its spin lies 1.00 eV lower. Among the states within 0.1 eV of the edge, that vertical distance falls to about 0.66 eV. The other spin's edge lies about 0.22 eV lower.", "HSE06 puts the conduction bottom near k = (0.11, 0.17, 0.24), so the electrons' masses may differ from these.", "HSE06 puts the valence top at zone-boundary point k = (0.5, 0, 0), so the holes' masses may differ from these.", "The gap of these bands, 1.60 eV, is well under HSE06's, 4.16, but HSE06 can overstate the gaps of such compounds, so either may be the nearer.", "The remaining notes are on the crystal's structure and ground state.", "Its volume ends 6% smaller than in the measured structure from which it began. The calculation leaves out thermal and zero-point expansion.", "Another structure of this formula, a measured one (COD 7203404) in space group Fdd2, lies 168 meV per atom below the crystal.", "The magnetic order is undecided, since the lowest states are too close to rank with confidence.", "The gap depends on the order: in r²SCAN+rVV10 and on the same k-points, another state, with opposed spins and no net moment, has a gap that is 0.08 eV wider."], "on_the_method": {"known_error": "We have no test on magnets or on crystals of molecules or on bands as narrow as its electrons' and holes', whose masses depend strongly on the functional, and whose real carriers often hop as small polarons."}}, "run_times": {"this_property": ["r²SCAN+rVV10 single point with band energies, 5 runs (29 atoms, 168 k-points, spin-polarised): from 16 s (bands at 1 k-point) to 55 s (bands at 320 k-points) on 16 vCPUs (AMD EPYC), summing to 3.3 min.", "BoltzTraP2, band interpolation and Boltzmann transport (29 atoms, 3 bands, 372 irreducible k-points): 3 s on 4 vCPUs (AMD EPYC).", "Together these used 53 vCPU-minutes."]}}